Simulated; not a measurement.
{"formula": "La4Rh2I", "space_group": "R-3m", "property": "relaxed structure and formation energy", "method": {"name": "r²SCAN+rVV10", "program": "dft", "known_error": "On layered crystals in our tests, it missed measured formation enthalpies by 0.08 eV per atom and volumes by 1.9% on average. Its competing phases and elements may have used any of our builds. Put on one zero, their energies agreed within 0.13 meV per atom in nine of ten, but about one magnetic run in fifty ended in another state."}, "notes": ["A learned potential took the relaxation's first steps, and DFT finished it. No distortion of lower symmetry was looked for, except any that an order of spins or orbitals brings, so the crystal may be unstable against one.", "The values with spin–orbit coupling rest on a further run, with no atom moved. All the others leave it out.", "The hull is built from a list of measured and predicted phases of these elements, in the same method. Most of those were relaxed by a learned potential and then loosely by DFT, which in a few left the potential's cell as it was.", "In our tests the cohesive energies of 22 transition metals missed by 0.4 eV per atom on average, and a compound carries its elements' errors in proportion.", "The states at the Fermi level are averaged over about 0.1 eV.", "A label such as La1 counts that element's sites, in the structure's order.", "The formation energy is relative to double hcp La, fcc Rh and solid I₂.", "Our list of phases has no other structure of this formula, so none was compared."], "values": {"formation_energy_eV_per_atom": -0.882, "energy_above_hull_meV_per_atom": 39, "cohesive_energy_eV_per_atom": 5.17, "band_gap_eV": 0.0, "states_at_fermi_level_per_eV_per_atom": 0.84, "unenhanced_sommerfeld_coefficient_mJ_per_K2_per_mol_of_atoms": 1.98, "density_g_per_cm3": 6.54, "volume_Å3_per_atom": 32.2, "magnetic_order": "none", "formation_energy_with_spin_orbit_eV_per_atom": -0.875, "band_gap_with_spin_orbit_eV": 0.0, "states_at_fermi_level_with_spin_orbit_per_eV_per_atom": 0.84, "dimensions_of_bonding": 2, "is_polar": false, "nearest_neighbours_Å": {"La–Rh": 2.85, "La–I": 3.53}, "neighbours": {"La1": "3 Rh at 2.85 Å", "La2": "3 Rh at 2.87 Å and 3 I at 3.53 Å", "Rh": "6 La (3 at 2.85 and 3 at 2.87 Å) [octahedron, angles 86 to 95°]", "I": "6 La at 3.53 Å"}, "shortest_distances_of_other_pairs_Å": {"La–La": 3.88}, "lowest_mixture_of_other_formulas": [{"formula": "La2RhI", "space_group": "R-3m", "share_of_atoms": 0.571, "formation_energy_eV_per_atom": -1.166, "structure_is_from": "Alexandria"}, {"formula": "La7Rh3", "space_group": "P6_3mc", "share_of_atoms": 0.318, "formation_energy_eV_per_atom": -0.552, "structure_is_from": "the Materials Project"}, {"formula": "La4Rh3", "space_group": "I-43d", "share_of_atoms": 0.111, "formation_energy_eV_per_atom": -0.709, "structure_is_from": "the Materials Project"}], "energy_above_that_mixture_meV_per_atom": 39}, "structure": {"cell": {"a": 4.198, "c": 44.302}, "sites": [["La", "6c", 0, 0, 0.1264], ["La", "6c", 0, 0, 0.2754], ["Rh", "6c", 0, 0, 0.4257], ["I", "3a", 0, 0, 0]], "relaxed_in": "r²SCAN+rVV10", "before_relaxation": {"source": "a calculated one from the Open Quantum Materials Database", "space_group": "R-3m", "cell": {"a": 4.23, "c": 44.288}, "sites": [["La", "6c", 0, 0, 0.1272], ["La", "6c", 0, 0, 0.2748], ["Rh", "6c", 0, 0, 0.4266], ["I", "3a", 0, 0, 0]]}}, "notes_on_the_results": {"notes": ["Through its 3 I, La2 shares edges with 3 La, and corners with 9 La (La–I–La 73 to 180°). That count leaves out Rh.", "The strongest bonds, judged by their lengths, form layers, and the shortest contact between those is La–La at 4.31 Å.", "The relaxed crystal is itself among the listed phases, one from OQMD.", "No lower state came from starting with parallel or opposed spins. The relaxation ended with a net 0.20 μB in its cell of 7 atoms, which counts as only a trace, so the final run had no spin."]}, "run_times": {"relaxation_and_ground_state": ["The learned potential PET-MAD, first guess at the structure, which DFT may not use (7 atoms): 23 s on 4 vCPUs (Intel Xeon).", "r²SCAN+rVV10 single point, 15 runs (7 atoms): from 7 s (200 k-points, light settings) to 56 s (169 k-points, spin-polarised, light settings) on 4 vCPUs (Intel Xeon), summing to 6.1 min.", "r²SCAN+rVV10 single point, 3 runs (14 atoms, spin-polarised, light settings): from 8 s to 75 s (both of those: 100 k-points) on 16 vCPUs, summing to 2.1 min.", "r²SCAN+rVV10 relaxation, 2 runs (7 atoms, 196 k-points, spin-polarised, 5 steps): 31 to 32 s each on 16 vCPUs (Intel Xeon).", "r²SCAN+rVV10 single point with band energies (7 atoms, 200 k-points, bands at 111 k-points): 10 s on 16 vCPUs (Intel Xeon).", "r²SCAN+rVV10 single point with density of states (7 atoms, 100 k-points, 800-point k-mesh for the density of states): 4 s on 16 vCPUs (AMD EPYC).", "r²SCAN+rVV10+SOC single point with density of states (7 atoms, 100 k-points, 800-point k-mesh for the density of states): 11 s on 16 vCPUs (AMD EPYC).", "Together these used 83 vCPU-minutes."]}}